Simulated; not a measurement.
{"molecule": "Ta(tBu)Cl4", "what": "The cross section and rate for the ionisation of (tert-butyl)tetrachlorotantalum by electrons, with its polarisability, in the gas", "formula": "C4H9Cl4Ta", "ligands": {"tBu": "tert-butyl"}, "about": "Each species is calculated as one molecule in vacuum, in its lowest form found. Molecules are chosen to fill series, and some have never been made.", "series": ["The ions of TaCl4X, in the gas"], "method": {"structure": "The lowest form found of the neutral, a singlet, from starts that the learned potential OrbMol-v2 proposed. It was relaxed in ωB97X-D3(BJ), in PySCF.", "cross_section": "The binary-encounter-Bethe (BEB) model of Kim and Rudd (Phys. Rev. A 50, 3954), a formula with no fitted constant, on the binding and kinetic energies of Hartree–Fock orbitals from PySCF 2.15.1. Those are in def2-TZVP. The level with the largest share (98%) of the orbital that ωB97X-D3(BJ)'s ion lacks is moved to ωB97M-V's vertical ionisation energy, as is any that lies above that, and the others keep Hartree–Fock's energies, which are often too deep. The rates depend strongly on those levels, so they're rougher than the peak. It's the total over all the ions that a collision gives, but leaves out excitation followed by autoionisation. Orbitals of like energies are listed together. Atoms beyond Ne have that basis uncontracted, and SBKJC core potentials, after Huo and Kim (Chem. Phys. Lett. 319, 576). Ionisation from those cores is left out.", "on_G₀W₀'s_levels": "The same sum, on ωB97X-D3(BJ)'s orbitals in that basis, with their binding energies from PySCF's G₀W₀ (density-fitted, by analytic continuation), and with no level moved. Each estimates a band of the photoelectron spectrum, without spin–orbit coupling, though beyond about 20 eV a real band often breaks up into satellites. Levels that DFT puts deeper than 40 eV only keep DFT's energies, and are marked so. A level's make-up is Löwdin's, in the free atoms' orbitals.", "dipole_and_polarisability": "ωB97M-V without its VV10 term, in PySCF, with all electrons in x2c-TZVPPall and diffuse functions. The polarisability is the electronic part alone, from the dipole in small static fields."}, "checks_against_measurements": ["On 1 measured peak cross section of a transition metal's compound, BEB on Hartree–Fock's levels is off by 0.30 Å² (2.0%), but that is too few to judge. BEB on G₀W₀'s levels is off by 9.7%.", "The rates, and the cross sections away from the peak, aren't checked.", "On 23 measured first photoelectron bands of transition metals' compounds (mostly closed shells), G₀W₀ is off by a mean of 0.25 eV (2.6%) and at most 0.7 eV, which passes the limit of 5% that was set beforehand. Their deeper levels aren't checked.", "On 16 measured polarisabilities (of hydrides, halides, three metallocenes and OsO4), ωB97M-V is off by a mean of 0.31 Å³ (3.6%), which passes the limit of 6% that was set beforehand, as do its trends. It had no case like this one, so this counts as unchecked."], "vertical_ionisation_energy_eV": {"ωB97M-V": 10.03, "PBE0-D3(BJ)": 9.78, "r²SCAN-D4": 9.58, "B2GP-PLYP-D3(BJ)": 9.95}, "Hartree–Fock_orbitals_[binding_eV,kinetic_eV,electrons]": [[11.4, 35.2, 2, "moved to the ionisation energy"], [11.7, 26.2, 2], [12.4, 25.1, 6], [13.1, 24.4, 4], [13.6, 33.4, 4], [13.8, 22.8, 2], [14.3, 23.6, 2], [14.4, 26.1, 2], [14.8, 24.7, 4], [15.4, 26.4, 4], [15.7, 24.7, 4], [17.0, 25.7, 4], [17.8, 23.6, 2], [21.1, 35.5, 2], [26.1, 34.7, 4], [29.4, 16.1, 6], [30.2, 24.4, 4], [52.9, 46.6, 6], [92.0, 36.2, 2], [306.2, 435.9, 8]], "BEB_cross_section_Å²": {"12 eV": 0.282, "15 eV": 2.33, "20 eV": 8.43, "30 eV": 17.1, "50 eV": 24.2, "70 eV": 25.8, "100 eV": 25.0, "200 eV": 19.7, "500 eV": 11.5, "1000 eV": 6.94}, "its_peak": {"eV": 74, "Å²": 25.8}, "BEB_rate_coefficient_for_Maxwellian_electrons_m³_per_s": {"kT = 2 eV": {"value": 3.5e-16, "with_the_methods'_highest_and_lowest_ionisation_energies": [3.5e-16, 3.9e-16]}, "kT = 3 eV": {"value": 3.6e-15, "with_the_methods'_highest_and_lowest_ionisation_energies": [3.6e-15, 3.8e-15]}, "kT = 5 eV": {"value": 2.8e-14, "with_the_methods'_highest_and_lowest_ionisation_energies": [2.8e-14, 2.9e-14]}, "kT = 10 eV": {"value": 1.7e-13, "with_the_methods'_highest_and_lowest_ionisation_energies": [1.7e-13, 1.7e-13]}}, "on_G₀W₀'s_levels": {"G₀W₀_levels_[binding_eV,kinetic_eV,electrons,make-up]": [[10.3, 35.8, 2, "47% C 2p"], [10.8, 26.6, 2, "100% Cl 3p"], [11.4, 25.5, 6, "96% Cl 3p"], [12.1, 25.2, 4, "85% Cl 3p"], [12.5, 33.9, 4, "71% C 2p, 22% H 1s"], [12.6, 22.8, 2, "81% Cl 3p"], [13.0, 24.0, 2, "85% Cl 3p"], [13.5, 27.4, 4, "42% Cl 3p, 29% C 2p"], [13.6, 23.1, 2, "57% Cl 3p"], [14.2, 26.0, 4, "38% C 2p, 28% Cl 3p"], [14.3, 25.4, 4, "59% Cl 3p"], [15.7, 26.2, 4, "65% C 2p, 26% H 1s"], [16.3, 23.8, 2, "66% C 2p, 23% H 1s"], [18.6, 36.2, 2, "37% C 2p, 31% C 2s"], [22.8, 35.5, 4, "48% C 2s, 32% H 1s"], [24.5, 16.2, 6, "92% Cl 3s"], [25.5, 28.5, 2, "42% C 2s, 31% Cl 3s"], [25.7, 20.9, 2, "51% Cl 3s, 22% C 2s"], [47.7, 46.5, 6, "98% Ta 5p", "DFT's"], [82.3, 36.6, 2, "97% Ta 5s", "DFT's"], [280.2, 435.5, 8, "99% C 1s", "DFT's"]], "BEB_cross_section_Å²": {"12 eV": 0.536, "15 eV": 4.03, "20 eV": 11.4, "30 eV": 21.2, "50 eV": 28.7, "70 eV": 29.9, "100 eV": 28.7, "200 eV": 22.3, "500 eV": 12.8, "1000 eV": 7.72}, "its_peak": {"eV": 70, "Å²": 29.9}, "BEB_rate_coefficient_for_Maxwellian_electrons_m³_per_s": {"kT = 2 eV": 5.5e-16, "kT = 3 eV": 5.4e-15, "kT = 5 eV": 3.9e-14, "kT = 10 eV": 2.1e-13}, "agreement": "Its first level, at 10.29 eV, is 3% above ωB97M-V's vertical ionisation energy. Its peak is 16% above that on Hartree–Fock's levels, and its rate at kT = 3 eV is 47% above theirs."}, "in_ωB97M-V": {"dipole_moment_D": 2.9, "mean_polarisability_Å³": 22.5}, "atoms_in_ωB97X-D3(BJ)_Å": "Ta 0.000 0.000 0.000; C -0.482 0.108 -2.944; C -0.984 -0.725 -1.745; C -2.498 -0.507 -1.538; C -0.720 -2.216 -2.023; H 0.594 -0.033 -3.124; H -0.675 1.183 -2.824; H -1.018 -0.232 -3.848; H -2.754 0.546 -1.352; H -2.893 -1.111 -0.708; H -3.021 -0.823 -2.458; H -1.076 -2.858 -1.204; H 0.349 -2.423 -2.180; H -1.262 -2.501 -2.942; Cl -0.744 2.188 -0.205; Cl -1.397 -0.212 1.817; Cl 0.996 -1.979 0.672; Cl 2.100 0.745 -0.573", "run_times": ["ωB97X-D3(BJ) relaxations of a neutral species, with its vibrations, and its single points in four functionals and with spin–orbit coupling, and its ions at that structure, its Hartree–Fock orbitals and its dipole in small fields, in PySCF (18 atoms): 1,236 s on 16 vCPUs (Intel Xeon).", "ωB97X-D3(BJ) single points of a neutral and its cation, with the neutral's Hartree–Fock orbitals and G0W0 levels, in PySCF (18 atoms): 228 s on 16 vCPUs (Intel Xeon)."]}